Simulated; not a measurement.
{"material": "AlN with Mg on 8.33% of the cation sites and Zr on 8.33% of the cation sites, as a (0001) film at 0% biaxial strain", "series": ["AlN with 4 Mg on cation sites and 4 X on cation sites, in a cell of 48 formula units, as a film at 0% strain: the element X changes", "AlN with 4 X on cation sites and 4 Zr on cation sites, in a cell of 48 formula units, as a film at 0% strain: the element X changes", "AlN with n Mg on cation sites and n Zr on cation sites, in a cell of 48 formula units, as a film at 0% strain: the number n changes", "AlN with 4 Mg on cation sites and 4 Zr on cation sites, in a cell of 48 formula units, as a film: the strain changes"], "method": "Plane-wave PAW DFT in our DFT code, with static nuclei, in a neutral periodic cell of 48 formula units, Al40Mg4Zr4N48. Structures were searched with the learned potential PET-MAD, which also proposed the steps, and relaxed on r²SCAN+rVV10's forces at the k-point (¼, ¼, ¼). Values in r²SCAN, PBEsol and LDA are each relaxed again in that functional, on its own lattice, and HSE06's are single points on the r²SCAN+rVV10 structures. Energies, gaps and charges are taken on four k-points that include Γ, after a search for lower electronic states, which also tries spin in the main method, and in the others if the gap is narrow. A gap is between the last filled and the first empty level there, a defect's included. The smooth cutoff is centred at 570 eV, or 510 eV in HSE06. The film is a bulk cell with no surfaces, whose plane is held at this strain from the same composition's stress-free wurtzite phase (positive is tensile). Its height is free. The cations are in one fixed quasi-random arrangement. Coordinations are Hoppe's effective ones, with their weighted bond lengths. The layered structure is the wurtzite's own cell, relaxed with each column's mean buckling held at zero, so it needn't be a minimum. Two cells' levels are lined up by the mean electrostatic potential at their N atoms. There is no vibrational, surface or interface energy.", "known_errors": ["The checks against measurements give mean differences, for r²SCAN+rVV10 unless another method is named. Our marks were set beforehand. A value's is in brackets, and changes between compositions or stresses have to be within 50% of their size, with 80% going the right way.", "The lattice constant a, against AlScN and GaScN films: 0.8% off on 13 values (mark 1%); the changes are 31% off; 9 of 9 go the right way. This met our marks.", "The ratio c/a, against AlScN, AlBN, GaScN and ZnMgO films: 0.9% off on 20 values (mark 1.5%); the changes are 33% off; 12 of 12 go the right way. This met our marks.", "The HSE06 gap, against AlScN, AlBN, AlYN and ZnMgO films: 12% off on 13 values (mark 10%); the changes are 39% off; 7 of 8 go the right way. This missed our marks.", "The dopant's share past which rock salt is lower than wurtzite, against where it first appears in films: 33% off on 4 values (mark 25%). This missed our marks. It's 49% against 35 to 40% in AlScN, 37% against 58% in ZnMgO, and 19% against 30% in AlCrN.", "Other dopants weren't checked, nor the effects of vacancies or strain.", "VASP's r²SCAN+rVV10 differs by 1% on 7 energies (of 339 meV per formula unit on average).", "In undoped crystals, on 33 energies (of 350 meV per formula unit on average), the differences from the RPA are 3% for r²SCAN+rVV10, 5% for r²SCAN, 9% for PBEsol, 6% for LDA and 4% for HSE06.", "A doped cell's stress-free phases are searched twice, the second time harder. So a lower form may remain.", "Another quasi-random arrangement of the dopants changed 36 energies between phases by 5% on average, and 27 meV per formula unit at most."], "energy_over_the_wurtzite_phase_meV_per_formula_unit": {"layered hexagonal (held flat)": {"r²SCAN+rVV10": 323.0, "r²SCAN": 328.2, "PBEsol": 287.4, "LDA": 290.7, "HSE06": 317.5, "methods_agree_on_the_sign": "yes"}}, "lowest_of_these": {"r²SCAN+rVV10": "wurtzite", "r²SCAN": "wurtzite", "PBEsol": "wurtzite", "LDA": "wurtzite", "HSE06": "wurtzite"}, "changes": {"from": "AlN with Mg on 8.33% of the cation sites and Zr on 8.33% of the cation sites, stress-free", "the layered hexagonal (held flat) phase's energy over the wurtzite phase's, in meV per formula unit": {"r²SCAN+rVV10": 173.2, "r²SCAN": 168.7, "PBEsol": 170.7, "LDA": 178.7, "HSE06": 171.2, "methods_agree_on_the_sign": "yes"}, "the wurtzite phase's gap, in eV": {"r²SCAN+rVV10": 0.0, "r²SCAN": 0.0, "PBEsol": 0.0, "LDA": 0.0, "HSE06": 0.0, "methods_agree_on_the_sign": "too close to tell"}, "the wurtzite phase's last filled and first empty levels, in eV": {"HSE06": [0.0, 0.0]}}, "phases": {"wurtzite": {"search": "PET-MAD relaxed 17 starts, of which 17 kept this phase, and r²SCAN+rVV10 refined 1.", "r²SCAN+rVV10": {"a_A": 3.174, "c_A": 5.004, "c_over_a": 1.576, "mean_u": 0.3864, "least_and_most_buckling_of_a_column_A": [0.33, 0.64], "volume_per_cation_site_A3": 21.83, "by_element": {"Al": {"coordination": 4.0, "bond_A": 1.896, "bader_charge_e": 2.5}, "Mg": {"coordination": 4.0, "bond_A": 2.055, "bader_charge_e": 1.7}, "Zr": {"coordination": 4.0, "bond_A": 2.056, "bader_charge_e": 2.29}, "N": {"coordination": 3.9, "bond_A": 1.915, "bader_charge_e": -2.41}}, "mean_stress_in_the_plane_GPa": -0.1}, "r²SCAN": {"a_A": 3.178, "c_A": 5.012}, "PBEsol": {"a_A": 3.183, "c_A": 5.007}, "LDA": {"a_A": 3.158, "c_A": 4.965}, "gap_eV": {"r²SCAN+rVV10": 2.93, "r²SCAN": 2.94, "PBEsol": 2.52, "LDA": 2.51, "HSE06": 3.73}}, "layered hexagonal (held flat)": {"r²SCAN+rVV10": {"a_A": 3.174, "c_A": 4.491, "c_over_a": 1.415, "mean_u": 0.5, "least_and_most_buckling_of_a_column_A": [0.0, 0.0], "volume_per_cation_site_A3": 19.59, "by_element": {"Al": {"coordination": 3.5, "bond_A": 1.836, "bader_charge_e": 2.52}, "Mg": {"coordination": 4.1, "bond_A": 1.99, "bader_charge_e": 1.7}, "Zr": {"coordination": 4.2, "bond_A": 2.024, "bader_charge_e": 2.29}, "N": {"coordination": 3.5, "bond_A": 1.856, "bader_charge_e": -2.43}}, "mean_stress_in_the_plane_GPa": -28.5}, "r²SCAN": {"a_A": 3.178, "c_A": 4.508}, "PBEsol": {"a_A": 3.183, "c_A": 4.479}, "LDA": {"a_A": 3.158, "c_A": 4.43}, "gap_eV": {"r²SCAN+rVV10": 2.0, "r²SCAN": 2.03, "PBEsol": 1.6, "LDA": 1.55, "HSE06": 2.73}, "last_filled_and_first_empty_levels'_shifts_from_the_wurtzite_phase_eV": {"HSE06": [1.17, 0.17]}}}, "r²SCAN+rVV10_structure_of_the_wurtzite_phase": {"cell_A": [[9.523, 0.0, 0.0], [0.0, 10.996, 0.0], [0.0, 0.0, 10.007]], "fractional_positions": {"Al": "0.9997 0.9997 0.9982; 0.1656 0.2464 0.9980; 0.0018 0.1612 0.2511; 0.1641 0.4075 0.2488; 0.9986 0.9987 0.5020; 0.1630 0.2449 0.5021; 0.9996 0.1654 0.7500; 0.1636 0.4116 0.7528; 0.0059 0.5030 0.9941; 0.1596 0.7561 0.9946; 0.0022 0.6730 0.2543; 0.1624 0.9256 0.2520; 0.9964 0.5006 0.5085; 0.1606 0.7588 0.5057; 0.0002 0.6686 0.7496; 0.1651 0.9202 0.7507; 0.3324 0.0003 0.9973; 0.5013 0.2482 0.9992; 0.3317 0.1681 0.2497; 0.5014 0.4021 0.2483; 0.5030 0.2425 0.5021; 0.3341 0.1627 0.7503; 0.3326 0.4917 0.0006; 0.4992 0.7561 0.9895; 0.5014 0.9299 0.2547; 0.5032 0.7587 0.5108; 0.4982 0.9200 0.7510; 0.8325 0.2451 0.9926; 0.6661 0.1587 0.2524; 0.6694 0.9979 0.5023; 0.8333 0.2452 0.5063; 0.6650 0.1652 0.7501; 0.8353 0.4163 0.7549; 0.6624 0.4985 0.9900; 0.8396 0.7537 0.9929; 0.8364 0.9239 0.2525; 0.6725 0.4984 0.5133; 0.8369 0.7528 0.5080; 0.6701 0.6696 0.7517; 0.8358 0.9180 0.7513", "Mg": "0.3321 0.0027 0.4989; 0.5015 0.4095 0.7523; 0.3306 0.6697 0.7568; 0.6672 0.0002 0.9960", "Zr": "0.3269 0.6709 0.2273; 0.3325 0.4956 0.4954; 0.8383 0.4121 0.2425; 0.6687 0.6745 0.2466", "N": "0.9992 0.0026 0.1895; 0.1615 0.2471 0.1890; 0.9971 0.1648 0.4415; 0.1469 0.4099 0.4373; 0.9988 0.0028 0.6910; 0.1646 0.2478 0.6925; 0.0000 0.1660 0.9401; 0.1660 0.4134 0.9438; 0.0157 0.5101 0.1868; 0.1501 0.7636 0.1867; 0.9987 0.6642 0.4436; 0.1531 0.9146 0.4367; 0.0003 0.4994 0.6973; 0.1545 0.7576 0.6919; 0.0012 0.6656 0.9396; 0.1650 0.9191 0.9428; 0.3311 0.0028 0.1936; 0.5032 0.2418 0.1916; 0.3315 0.1836 0.4355; 0.5200 0.4100 0.4394; 0.3304 0.9991 0.7024; 0.4994 0.2352 0.6869; 0.3326 0.1680 0.9439; 0.4976 0.4155 0.9562; 0.3333 0.4819 0.2020; 0.5010 0.7697 0.1823; 0.3334 0.6807 0.4415; 0.5121 0.9134 0.4401; 0.3209 0.4938 0.6921; 0.5109 0.7546 0.6961; 0.3294 0.6632 0.9758; 0.4883 0.9142 0.9378; 0.6700 0.9985 0.2020; 0.8341 0.2357 0.1868; 0.6709 0.1647 0.4427; 0.8343 0.4151 0.4497; 0.6701 0.9994 0.6937; 0.8344 0.2513 0.6949; 0.6662 0.1784 0.9364; 0.8368 0.4176 0.9520; 0.6555 0.4957 0.1847; 0.8470 0.7580 0.1872; 0.6687 0.6648 0.4526; 0.8350 0.9143 0.4436; 0.6790 0.5053 0.6988; 0.8353 0.7509 0.6951; 0.6684 0.6681 0.9491; 0.8460 0.9122 0.9374"}}, "run_times": ["one phase's search with PET-MAD, and its r²SCAN+rVV10 relaxations in our DFT code (96 atoms): 162 s on 4 vCPUs (AMD EPYC).", "one phase's search with PET-MAD, and its r²SCAN+rVV10 relaxations in our DFT code (96 atoms): 140 s on 8 vCPUs (AMD EPYC).", "one phase's r²SCAN+rVV10 relaxations in our DFT code as a clamped film, with starts and steps from PET-MAD (96 atoms): 143 s on 8 vCPUs (Intel Xeon).", "one route's r²SCAN+rVV10 relaxations and elastic bands in our DFT code, with starts and steps from PET-MAD (96 atoms): 547 s on 8 vCPUs (AMD EPYC 9755).", "r²SCAN+rVV10 single points in our DFT code, with a search for lower electronic states and Bader charges (96 atoms): 355 s on 8 vCPUs (AMD EPYC 9755).", "the phases, bands and saddle relaxed again in r²SCAN, in our DFT code, with steps from PET-MAD (96 atoms): 421 s on 8 vCPUs (AMD EPYC 9755).", "r²SCAN single points in our DFT code, with a search for lower electronic states (96 atoms): 229 s on 8 vCPUs (AMD EPYC 9755).", "the phases, bands and saddle relaxed again in PBEsol, in our DFT code, with steps from PET-MAD (96 atoms): 329 s on 8 vCPUs (AMD EPYC 9755).", "PBEsol single points in our DFT code, with a search for lower electronic states (96 atoms): 48 s on 8 vCPUs (AMD EPYC 9755).", "the phases, bands and saddle relaxed again in LDA, in our DFT code, with steps from PET-MAD (96 atoms): 287 s on 8 vCPUs (AMD EPYC 9755).", "LDA single points in our DFT code, with a search for lower electronic states (96 atoms): 43 s on 8 vCPUs (AMD EPYC 9755).", "HSE06 single points in our DFT code, with a search for lower electronic states (96 atoms): 25 s on one H100."]}